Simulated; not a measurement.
{"formula": "K3SbSeS3", "space_group": "R3c", "property": "band gap", "method": {"name": "HSE06, without phonons or spin–orbit coupling, but for the values that name the coupling", "program": "dft", "known_error": "In our tests on 150 semiconductors to which it gave 1 to 4 eV, HSE06 missed the measured gap by 0.3 eV on average, and was up to about 1 eV too narrow in ionic ones."}, "notes": ["The change that spin–orbit coupling makes to the gap is from HSE06 made self-consistent with it.", "In our tests on 16 gaps under 4 eV, HSE06 with the coupling was 0.2 eV narrower than measured on average, and it can be 1 eV narrower in an ionic crystal."], "values": {"band_gap_eV": 3.13, "gap_type": "direct", "valence_top_at": "Γ", "conduction_bottom_at": "Γ", "least_direct_gap_eV": 3.13, "band_gap_with_spin_orbit_eV": 3.07, "least_direct_gap_with_spin_orbit_eV": 3.07}, "structure": {"cell": {"a": 11.052, "c": 13.24}, "sites": [["K", "18b", 0.0091, 0.4648, 0], ["Sb", "6a", 0, 0, 0.0052], ["Se", "6a", 0, 0, 0.1933], ["S", "18b", 0.1944, 0.4366, 0.6122]], "relaxed_in": "r²SCAN+rVV10", "starting_structure": "a calculated one, made by putting other elements into a structure from the Materials Project or the Crystallography Open Database and relaxing it with the learned potential PET-OMat"}, "ground_state": {"method": "r²SCAN+rVV10", "program": "dft", "energy_above_hull_meV_per_atom": 0, "band_gap_eV": 2.4, "band_gap_with_spin_orbit_eV": 2.35, "magnetic_order": "none"}, "run_times": {"this_property": ["HSE06 single point with band energies (16 atoms, 3×3×3 k-mesh, bands at 4 k-points): 93 s on 16 vCPUs (Intel Xeon).", "HSE06 single point (16 atoms, 3×3×3 k-mesh): 26 s on 16 vCPUs (Intel Xeon).", "HSE06+SOC single point (16 atoms, 3×3×3 k-mesh): 1.7 min on 32 vCPUs (AMD EPYC).", "Together these used 86 vCPU-minutes."]}}